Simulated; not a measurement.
{"formula": "Cu(H3PO4)2(H2PO4)2", "space_group": "P-1", "property": "magnetic ground state among collinear orders", "method": {"name": "r²SCAN+U+rVV10 (U = 3 eV on Cu)", "program": "dft", "known_error": "It can choose the wrong order, or give one to a crystal that really has none, and on three antiferromagnets of divalent Cu in our tests, r²SCAN with a U made the strongest coupling 1.3 to 1.9 times the measured one. Its competing phases and elements may have used any of our builds. Put on one zero, their energies agreed within 0.13 meV per atom in nine of ten, but about one magnetic run in fifty ended in another state."}, "notes": ["The moments are spins alone, and a site's is that within a sphere whose radius is about 0.4 of its atom's shortest bond.", "A label such as O4 counts that element's sites, in the structure's order.", "In our tests on ten oxides and oxychlorides of divalent Cu, the gap in r²SCAN with a U missed measured ones by 0.4 eV on average, and was from 1.0 too narrow to 0.4 too wide."], "caution": "Some of these results are doubtful; see the notes after them.", "structure": {"cell": {"a": 5.186, "b": 7.354, "c": 7.888, "alpha": 106.53, "beta": 97.56, "gamma": 93.5}, "sites": [["Cu", "1a", 0, 0, 0], ["H", "2i", 0.0046, 0.4147, 0.2166], ["H", "2i", 0.0949, 0.1072, 0.433], ["H", "2i", 0.328, 0.2825, 0.9272], ["H", "2i", 0.407, 0.9659, 0.2967], ["H", "2i", 0.4274, 0.4628, 0.3437], ["P", "2i", 0.0421, 0.2812, 0.7006], ["P", "2i", 0.4239, 0.8023, 0.7893], ["O", "2i", 0.116, 0.5408, 0.2656], ["O", "2i", 0.1039, 0.2419, 0.5061], ["O", "2i", 0.1077, 0.889, 0.2748], ["O", "2i", 0.1673, 0.7904, 0.862], ["O", "2i", 0.3041, 0.3476, 0.8318], ["O", "2i", 0.333, 0.1655, 0.0703], ["O", "2i", 0.4196, 0.9613, 0.6941], ["O", "2i", 0.4208, 0.608, 0.643]], "relaxed_in": "r²SCAN+U+rVV10 (U = 3 eV on Cu)", "starting_structure": "a guess, made by putting other elements into another crystal's structure, and relaxing or resizing it with learned potentials"}, "values": {"magnetic_order": "antiferromagnetic", "kind_of_order_is_decided_in_this_method": true, "net_moment_μB_per_formula_unit": 0.0, "site_moments_μB": {"Cu": [0.77, -0.77], "O4": [0.04, -0.04], "O6": [0.04, -0.04]}, "list_of_orders": [{"order": "the ground state's order (spins opposed in all of the Cu–Cu pairs at 5.19 Å, none at 7.35 Å and all at 7.89 Å)", "energy_meV_per_magnetic_atom": -1.0}, {"order": "spins opposed in all of the Cu–Cu pairs at 5.19 Å, all at 7.35 Å and none at 7.89 Å", "energy_meV_per_magnetic_atom": -1.0}, {"order": "spins opposed in all of the Cu–Cu pairs at 5.19 Å, all at 7.35 Å and all at 7.89 Å", "energy_meV_per_magnetic_atom": -1.0}, {"order": "spins opposed in all of the Cu–Cu pairs at 5.19 Å, none at 7.35 Å and none at 7.89 Å", "energy_meV_per_magnetic_atom": -1.0}, {"order": "parallel spins", "energy_meV_per_magnetic_atom": 0}]}, "ground_state": {"method": "r²SCAN+U+rVV10", "program": "dft", "energy_above_hull_meV_per_atom": 0}, "notes_on_the_results": {"notes": ["By their coarse meshes of k-points, the list's energies can be several meV off.", "Spins are opposed in all of the Cu–Cu pairs at 5.19 Å and in none at 7.35 Å. The spins form alternating (1 0 −1) layers, 4.6 Å apart.", "This is the lowest state found from nine collinear starts. The list's distances and energies, per Cu, are from rougher runs with fewer k-points, on the structure relaxed from parallel spins. With the full k-points, and relaxed only where that promised a gain, this state lies 1.0 meV per Cu below parallel spins. Relaxing this order promised next to no gain, so its structure is the one to which the parallel start relaxed. The list leaves out further states, from −0.1 up.", "The electrons with a U may settle in several states, and this is the lowest that a search found in this cell."]}}